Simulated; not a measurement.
{"formula": "NaLiTiS3", "space_group": "P2_1/m", "property": "Bader charges", "method": {"name": "r²SCAN, with Bader's analysis of the density", "program": "our DFT code", "known_error": "In our tests on over 100 crystals, our DFT code's and VASP's mean charges of an element differed by 0.01 e in the median, and by about 0.3 e at most, in perchlorates, where our DFT code's match a calculation with all the electrons."}, "notes": ["Sites are numbered by element in the order of the structure's list, and are given only where an element's atoms differ by 0.05 e or more.", "A Bader charge is not an oxidation state: in a salt it's usually smaller, and in an alloy it also counts how the atoms share the space.", "Our own script averages the atoms' charges, and gives any maximum of the density on a bond between two like atoms of a non-metal or metalloid to those atoms."], "structure": {"cell": {"a": 6.896, "b": 3.554, "c": 9.013, "beta": 89.34}, "sites": [["Na", "2e", 0.075, 0.25, 0.334], ["Li", "2e", 0.7121, 0.25, 0.0143], ["Ti", "2e", 0.3992, 0.25, 0.6861], ["S", "2e", 0.1356, 0.25, 0.834], ["S", "2e", 0.4253, 0.25, 0.1845], ["S", "2e", 0.7059, 0.25, 0.4861]], "relaxed_in": "r²SCAN", "starting_structure": "a calculated one from the Alexandria database"}, "values": {"mean_charges_e": {"Na": 0.85, "Li": 0.9, "Ti": 1.88, "S": -1.21}, "charges_of_unlike_sites_e": {"S1": -1.17, "S2": -1.26, "S3": -1.2}, "mean_basin_volumes_Å3": {"Na": 8.8, "Li": 3.8, "Ti": 9.1, "S": 29.6}}, "ground_state": {"method": "r²SCAN", "program": "our DFT code", "energy_above_hull_meV_per_atom": 17, "magnetic_order": "none"}, "notes_on_the_results": {"notes": ["The remaining notes are on the crystal's structure and ground state.", "At its size, the gap in r²SCAN is typically 20 to 40% too narrow, by our tests, and can be under half the real one."]}, "run_times": {"this_property": ["Our DFT code, r²SCAN single point with Bader charges (12 atoms, 168 k-points): 28 s on 4 vCPUs (Intel Xeon)."]}}